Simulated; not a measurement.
{"formula": "Pb3BiV3O12", "space_group": "Cc", "property": "relaxed structure and ground state", "method": {"name": "LAK", "program": "VASP 6.6.1", "in_general": "The crystal is relaxed with density functional theory in VASP, a plane-wave PAW code, using LAK, a meta-GGA functional, with spin. DFT starts from a learned potential's guess (PET-MAD or PET-OMat) where that lies near the starting structure, and from the starting structure too where the guess goes far. A few collinear magnetic orders are tried wherever a moment survives, and the relaxation keeps the starting symmetry unless such an order lowers it. All this is at 0 K, for perfectly ordered crystals, without zero-point energy, spin–orbit coupling, a Hubbard U or long-range dispersion forces. VASP gives the energies, forces and stresses, and our own optimiser moves the atoms and the cell, with the stress corrected for the finite cutoff.", "caveats": ["Spin–orbit coupling, which is left out, may narrow this gap. In our tests on 266 insulators with bismuth, pooled over methods from PBE and r²SCAN to hybrids and G₀W₀, it took 0.45 eV off the gap in the median, and up to 1.7.", "The real crystal is cubic, with Pb and Bi mixed on one site. This is an ordered model of it."]}, "values": {"volume_Å3_per_atom": 17.09, "density_g_per_cm3": 6.01, "formation_energy_eV_per_atom": -2.192, "band_gap_eV": 3.07, "least_direct_gap_eV": 3.18, "magnetic_order": "none"}, "structure": {"cell": {"a": 10.915, "b": 15.435, "c": 9.443, "beta": 125.27}, "sites": [["Pb", "4a", 0, -0.0009, 0], ["Pb", "4a", 0.0832, 0.4219, 0.3482], ["Pb", "4a", 0.0966, 0.2502, 0.686], ["Bi", "4a", 0.3391, 0.1635, 0.3467], ["V", "4a", 0.2526, 0.3719, 0.0994], ["V", "4a", 0.3142, 0.0626, 0.9704], ["V", "4a", 0.4436, 0.3102, 0.7157], ["O", "4a", 0.0513, 0.1178, 0.1906], ["O", "4a", 0.0693, 0.3468, 0.9237], ["O", "4a", 0.1503, 0.079, 0.774], ["O", "4a", 0.2549, 0.3292, 0.5738], ["O", "4a", 0.2589, 0.4041, 0.276], ["O", "4a", 0.2839, 0.0766, 0.1312], ["O", "4a", 0.3139, 0.4558, 0.0382], ["O", "4a", 0.362, 0.2807, 0.1542], ["O", "4a", 0.3825, 0.042, 0.4889], ["O", "4a", 0.4433, 0.1337, 0.9944], ["O", "4a", 0.4783, 0.207, 0.675], ["O", "4a", 0.4901, 0.3215, 0.9218]], "relaxed_in": "LAK", "starting_structure": "a calculated one from the Materials Project", "before_relaxation": {"space_group": "Cc", "cell": {"a": 11.003, "b": 15.57, "c": 9.503, "beta": 125.3}, "sites": [["Pb", "4a", 0, 0.0002, 0], ["Pb", "4a", 0.0864, 0.4191, 0.3472], ["Pb", "4a", 0.0964, 0.2487, 0.6815], ["Bi", "4a", 0.3428, 0.1626, 0.3451], ["V", "4a", 0.2538, 0.3735, 0.096], ["V", "4a", 0.3171, 0.0626, 0.9686], ["V", "4a", 0.4443, 0.3114, 0.7163], ["O", "4a", 0.055, 0.116, 0.1949], ["O", "4a", 0.0702, 0.3467, 0.9161], ["O", "4a", 0.1553, 0.0787, 0.7672], ["O", "4a", 0.2532, 0.3279, 0.5711], ["O", "4a", 0.2575, 0.405, 0.2728], ["O", "4a", 0.2792, 0.0784, 0.1244], ["O", "4a", 0.314, 0.4598, 0.0364], ["O", "4a", 0.3662, 0.2824, 0.1552], ["O", "4a", 0.3874, 0.0427, 0.491], ["O", "4a", 0.4486, 0.1339, 0.9962], ["O", "4a", 0.4806, 0.208, 0.675], ["O", "4a", 0.4862, 0.3248, 0.9222]]}}, "notes_on_the_results": {"notes": ["Relaxed Pb₃BiV₃O₁₂: space group Cc, 38 atoms in the primitive cell, 17.09 Å³ per atom, 6.01 g/cm³", "Neighbours: Pb1 and Pb3 have 6 O at 2.34 to 2.85 Å. Pb2 has 6 O (3 at 2.34 to 2.40 and 3 at 2.72 to 2.84 Å). Bi has 6 O (3 at 2.18 to 2.21 and 3 at 2.63 to 2.68 Å). V1, V2 and V3 have 4 O at 1.69 to 1.75 Å [VO₄ tetrahedron]. O1, O8 and O11 have 1 V at 1.72 to 1.73 Å, 1 Pb at 2.40 to 2.45 Å and 1 Bi at 2.63 to 2.68 Å. O2, O6 and O9 have 1 V at 1.74 to 1.75 Å, 1 Bi at 2.18 to 2.21 Å (V–O–Bi 142 to 143°) and 1 Pb at 2.84 to 2.85 Å. O3, O4, O5, O7, O10 and O12 have 1 V at 1.69 to 1.71 Å and 2 Pb (1 at 2.34 to 2.44 and 1 at 2.68 to 2.82 Å). The shortest Pb–V distance is 3.71 Å and Bi–V 3.73 Å.", "Formation energy: −2.192 eV per atom, from fcc Pb (space group Fm-3m), rhombohedral Bi (space group R-3m), bcc V (space group Im-3m, antiferromagnetic in LAK, unlike the real metal) and O₂ molecules.", "Magnetism: no moments survive from a start with parallel spins.", "Band gap (LAK): 3.07 eV, indirect, from the zone-boundary point k = (1, 0, −0.5) to a point near k = (0.02, 0.42, −0.03). The least direct gap is 3.18 eV, at a point near k = (0.03, 1, −0.43). Spin–orbit coupling, which is left out, may narrow this gap. In our tests on 266 insulators with bismuth, pooled over methods from PBE and r²SCAN to hybrids and G₀W₀, it took 0.45 eV off the gap in the median, and up to 1.7. Here k is in the reciprocal axes of the conventional cell."]}, "run_times": {"this_calculation": ["The learned potential PET-OMat, first guess at the structure, which DFT may not use (38 atoms): 11 s on 4 vCPUs (AMD EPYC).", "VASP, LAK single point, 2 runs (38 atoms): 7.8 min (8 k-points, spin-polarised, light settings) and 19 min (36 k-points) on 16 vCPUs (Intel Xeon).", "The learned potential PET-OMat, finite-difference Hessian to precondition DFT's relaxation (38 atoms): 21 s on 4 vCPUs (AMD EPYC).", "VASP, LAK relaxation (38 atoms, 8 k-points, 7 steps): 23 min on 16 vCPUs (Intel Xeon).", "VASP, LAK single point with band energies (38 atoms, 3×3×3 k-mesh, bands at 112 k-points): 2.1 h on 16 vCPUs (Intel Xeon).", "Together these used 47 vCPU-hours."]}}